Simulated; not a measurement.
{"material": "amorphous SiO₂/largely crystalline HfO₂ with an oxide layer of 75% Ge and 25% Dy", "family": "dipole layers between amorphous silica and largely crystalline hafnia", "design": {"dopant": "Dy", "codopant": "Ge", "share": 75}, "added_cations_1e14_per_cm2": {"Dy": 1.81, "Ge": 5.44}, "method": "Learned potentials made this structure. NEP89 quenched the two films, and PET-MAD relaxed them, and then, with every mass set to 25 u, melted the middle of the stack at 5000 K, held it at 3200 K for 4.5 ps, cooled it to 1400 K in 9 ps and then to 100 K, and relaxed it. r²SCAN in our DFT code at 500 eV (PAW, Γ point, dipole correction) then relaxed it for up to 12 steps, towards 0.12 eV/Å. Atoms tagged 0 stayed where the potentials put them, and those tagged 2 moved as one body. The undoped stacks' and crystalline oxides' values were calculated beforehand in our DFT code, with the same PAW files. A threshold shift is the vacuum step of a blank, which is the same stack with a layer of HfO₂, less this stack's. The learned potential is poor for open 4f shells, so it melted Y in place of Dy, and only the DFT relaxation tells the two apart. There Dy is trivalent, with its 4f electrons held in the core, so their levels are left out of the gap.", "check_against_measurements": "This method missed its check: for six elements, differences between mean shifts were 0.32 V off, where 0.25 was allowed and predicting no change gives 0.44. That supports a large change's direction, and not its size. The other quantities are unchecked. Measured with Dy alone, in other stacks: about −0.25 V from a 1 nm cap, of which an unknown share reached the interface (Van Elshocht et al., Journal of Vacuum Science and Technology B 27, 209, 2009). No measured shift was compared for Ge.", "limits": "There is no silicon channel, gate metal or fixed charge, and the layer was put at the interface by hand. The potentials have no explicit long-range electrostatics. PET-MAD's energies favour large dipoles more than r²SCAN's do, so it probably exaggerates differences between layers. The slab's free faces can set its gap. The melt's height is fixed by an assumed volume for each oxide, which the added thickness mostly repeats.", "note": "This is one small glass. Its step scatters from glass to glass by 0.6 to 1.2 V, depending on the layer, so only the mean of many is a prediction. A state's shares are as our DFT code divides it among the atoms, and another division would give other shares.", "caution": "Some of these results are doubtful; see the notes after them.", "zero_of_the_shifts": "The blank only adds HfO₂ to HfO₂, which should shift nothing, yet its vacuum step lies 0.26 ± 0.05 V from that of the stack with no layer, for an unknown cause. So the zero of these shifts is unsure by about that much, and those from the blank were mostly more negative than the measured ones. This layer's mean shift is negative from the blank and positive from the stack with no layer, so the calculation doesn't show which way it moves a threshold.", "threshold_shift_of_all_cells_V": {"mean": -0.14, "standard_error": 0.072, "cells": 127, "mean_from_the_stack_with_no_layer": 0.128}, "r2SCAN": {"vacuum_step_hafnia_less_silica_eV": -2.219, "slab_gap_eV": 3.434, "highest_filled_state_shares": {"Si": 0.02, "O": 0.96, "Hf": 0.01, "Ge": 0.0, "Dy": 0.01}, "lowest_empty_state_shares": {"Si": 0.03, "O": 0.58, "Hf": 0.07, "Ge": 0.32, "Dy": 0.01}, "threshold_shift_V": 0.71, "largest_force_left_eV_per_angstrom": 0.08, "dopants": {"Dy": {"effective_coordination_number": 5.1, "oxygen_bond_angstrom": 2.233, "share_of_its_oxygens_on_Si": 0.64, "share_of_its_oxygens_on_Hf": 0.45}, "Ge": {"effective_coordination_number": 4.06, "oxygen_bond_angstrom": 1.777, "share_of_its_oxygens_on_Si": 0.5, "share_of_its_oxygens_on_Hf": 0.4}}, "Si_O_Si_bridges": 40, "oxygens_on_one_Si": 16, "O_O_bonds": 0}, "structure_from_the_learned_potentials": {"cell_angstrom": [10.5, 10.5, 29.0], "elements": "Si O O O O O O Si O Si O O Si O Si Si O O O O O O O Si O Si Si Si O Si O O Si O Si O O O Si Si O O O O O O Si Si O O O O O O Si Si O O O O O Si Si O O O O Si O Si O Si O Hf Hf O Hf Hf Hf O O Hf Hf O O Hf Hf O Hf O O O O O O O Hf O Hf Hf O O O Hf O O O O O O Hf O O Hf O O O Hf O O O Hf O O O Hf O Hf O O O O O O O Hf Hf O Hf Hf O O O O Ge Dy O Ge Ge O Ge O O O O Ge O Ge O O O Dy O O O O O", "tags": "00010101010100010110011010101001110000010110100111100011001011001011111012222121222122121121212221111221221122111111122222211221112121211221211111111111111111111111111", "positions_angstrom": [[4.192, 7.309, 6.181], [10.113, 2.678, 6.857], [5.676, 0.878, 5.059], [4.469, 4.55, 11.968], [7.445, 2.252, 6.564], [3.31, 9.346, 12.092], [2.158, 2.069, 6.335], [4.697, 8.501, 11.759], [2.629, 6.923, 5.953], [1.234, 1.279, 12.248], [1.363, 6.406, 8.281], [4.816, 5.938, 9.714], [7.486, 5.762, 8.515], [6.693, 7.176, 8.402], [5.198, 10.013, 5.878], [7.868, 0.405, 9.569], [8.448, 8.192, 6.314], [7.792, 5.312, 10.044], [8.588, 7.043, 11.939], [10.499, 6.681, 5.914], [5.989, 3.708, 5.191], [4.07, 2.674, 9.945], [1.486, 7.924, 10.703], [3.377, 1.341, 7.131], [0.872, 10.236, 11.9], [1.363, 6.176, 6.654], [9.534, 10.132, 15.658], [5.959, 2.256, 5.941], [4.792, 0.775, 11.65], [1.162, 3.162, 7.017], [6.44, 9.789, 6.899], [9.374, 4.436, 12.026], [1.273, 6.48, 9.91], [8.242, 0.135, 11.075], [8.837, 1.728, 7.161], [5.156, 6.067, 5.821], [8.263, 9.516, 8.717], [6.666, 4.734, 7.561], [5.213, 7.354, 9.019], [7.405, 3.896, 14.668], [4.788, 8.552, 5.275], [6.3, 2.832, 11.17], [4.099, 7.004, 12.029], [4.737, 2.256, 7.041], [6.245, 0.86, 9.445], [1.644, 3.34, 8.572], [6.424, 5.077, 5.967], [5.342, 1.746, 10.439], [6.67, 4.913, 15.644], [1.655, 2.058, 10.891], [5.754, 1.455, 17.53], [8.926, 6.031, 7.832], [8.643, 1.626, 8.769], [3.774, 10.405, 6.547], [5.67, 3.618, 12.415], [8.978, 5.753, 11.112], [4.245, 7.67, 7.778], [7.83, 5.786, 5.466], [5.091, 8.508, 10.153], [1.404, 4.589, 6.33], [9.159, 9.702, 14.182], [1.757, 8.863, 12.014], [8.938, 6.659, 6.321], [8.978, 0.225, 6.549], [9.881, 1.171, 15.996], [2.813, 1.052, 8.628], [10.321, 5.95, 10.245], [2.507, 2.344, 9.556], [10.486, 2.061, 12.96], [3.927, 5.74, 11.055], [5.919, 8.899, 12.673], [8.029, 9.513, 7.107], [7.705, 6.701, 19.223], [9.557, 1.458, 23.515], [4.309, 9.291, 22.414], [0.81, 7.852, 23.938], [6.058, 1.456, 23.515], [0.895, 3.168, 18.312], [9.557, 6.707, 23.513], [4.299, 9.497, 20.321], [2.559, 8.175, 22.121], [7.807, 9.294, 22.417], [2.559, 6.704, 23.51], [2.696, 4.298, 18.384], [0.805, 5.412, 23.88], [0.808, 4.041, 22.412], [9.45, 5.479, 19.77], [7.803, 5.414, 23.887], [2.768, 0.237, 19.827], [0.856, 9.765, 20.251], [7.809, 2.606, 23.941], [0.908, 6.454, 15.497], [6.058, 2.927, 22.125], [9.493, 8.964, 18.64], [7.809, 7.855, 23.941], [4.308, 7.852, 23.939], [7.807, 4.044, 22.415], [2.404, 5.498, 10.573], [7.759, 8.231, 17.748], [6.051, 0.029, 19.686], [10.217, 1.583, 18.771], [2.558, 2.924, 22.12], [4.306, 2.603, 23.939], [4.028, 8.066, 17.669], [7.803, 0.165, 23.889], [9.546, 0.205, 21.93], [9.065, 4.103, 14.747], [3.602, 5.425, 15.377], [0.811, 2.603, 23.939], [2.554, 0.2, 21.928], [2.688, 5.758, 19.776], [0.934, 6.888, 20.238], [1.36, 8.166, 13.441], [4.259, 2.946, 18.593], [0.927, 4.071, 16.415], [2.393, 6.924, 18.088], [7.71, 1.189, 19.303], [0.809, 9.291, 22.413], [9.557, 8.179, 22.126], [6.053, 0.204, 21.929], [0.805, 0.162, 23.882], [4.308, 4.042, 22.412], [2.555, 5.45, 21.928], [7.684, 9.434, 20.355], [7.802, 4.383, 20.31], [6.058, 6.704, 23.514], [6.052, 5.453, 21.927], [6.089, 5.562, 19.793], [2.429, 1.826, 18.55], [10.234, 6.488, 18.114], [4.309, 0.161, 23.885], [9.312, 4.108, 17.907], [6.059, 8.177, 22.126], [4.392, 3.235, 16.337], [9.546, 5.454, 21.928], [9.678, 5.581, 16.483], [9.369, 0.095, 19.853], [9.558, 2.928, 22.126], [2.558, 1.455, 23.512], [0.885, 8.19, 18.74], [4.308, 5.41, 23.884], [4.452, 6.782, 19.559], [4.36, 4.235, 20.298], [0.644, 4.207, 20.068], [5.4, 1.848, 15.842], [8.063, 9.052, 12.487], [5.318, 6.761, 16.898], [4.189, 1.112, 13.254], [1.953, 4.954, 15.284], [4.545, 1.453, 19.894], [1.525, 8.172, 15.183], [1.325, 4.42, 13.718], [8.202, 9.937, 16.667], [5.661, 4.46, 18.108], [5.904, 9.086, 18.172], [5.089, 5.078, 16.428], [4.966, 2.686, 13.563], [10.254, 3.746, 13.309], [2.467, 1.304, 13.326], [0.333, 9.083, 16.14], [7.081, 2.397, 15.313], [8.336, 1.877, 17.327], [3.097, 8.361, 15.856], [2.543, 9.446, 18.337], [8.338, 6.991, 16.324], [6.94, 4.242, 13.183], [4.725, 0.541, 14.869]]}, "structure_after_r2SCAN": {"cell_angstrom": [10.5, 10.5, 29.0], "elements": "Si O O O O O O Si O Si O O Si O Si Si O O O O O O O Si O Si Si Si O Si O O Si O Si O O O Si Si O O O O O O Si Si O O O O O O Si Si O O O O O Si Si O O O O Si O Si O Si O Hf Hf O Hf Hf Hf O O Hf Hf O O Hf Hf O Hf O O O O O O O Hf O Hf Hf O O O Hf O O O O O O Hf O O Hf O O O Hf O O O Hf O O O Hf O Hf O O O O O O O Hf Hf O Hf Hf O O O O Ge Dy O Ge Ge O Ge O O O O Ge O Ge O O O Dy O O O O O", "tags": "00010101010100010110011010101001110000010110100111100011001011001011111012222121222122121121212221111221221122111111122222211221112121211221211111111111111111111111111", "positions_angstrom": [[4.192, 7.309, 6.181], [10.113, 2.678, 6.857], [5.676, 0.878, 5.059], [4.41, 4.492, 11.928], [7.445, 2.252, 6.564], [3.304, 9.318, 12.161], [2.158, 2.069, 6.335], [4.684, 8.464, 11.767], [2.629, 6.923, 5.953], [1.211, 1.259, 12.178], [1.363, 6.406, 8.281], [4.8, 5.938, 9.709], [7.486, 5.762, 8.515], [6.693, 7.176, 8.402], [5.198, 10.013, 5.878], [7.849, 0.407, 9.547], [8.448, 8.192, 6.314], [7.77, 5.314, 10.038], [8.528, 6.989, 11.994], [10.499, 6.681, 5.914], [5.989, 3.708, 5.191], [4.084, 2.727, 9.848], [1.564, 7.956, 10.607], [3.377, 1.341, 7.131], [0.874, 10.232, 11.762], [1.363, 6.176, 6.654], [9.512, 10.097, 15.608], [5.959, 2.256, 5.941], [4.67, 0.73, 11.451], [1.162, 3.162, 7.017], [6.44, 9.789, 6.899], [9.327, 4.376, 11.913], [1.268, 6.492, 9.895], [8.162, 0.133, 11.067], [8.837, 1.728, 7.161], [5.156, 6.067, 5.821], [8.263, 9.516, 8.717], [6.666, 4.734, 7.561], [5.213, 7.354, 9.019], [7.371, 3.756, 14.538], [4.788, 8.552, 5.275], [6.276, 2.767, 11.102], [4.092, 6.968, 12.032], [4.737, 2.256, 7.041], [6.234, 0.843, 9.343], [1.644, 3.34, 8.572], [6.424, 5.077, 5.967], [5.314, 1.728, 10.316], [6.68, 4.73, 15.592], [1.687, 2.097, 10.881], [5.695, 1.327, 17.315], [8.926, 6.031, 7.832], [8.643, 1.626, 8.769], [3.774, 10.405, 6.547], [5.602, 3.532, 12.333], [8.948, 5.754, 11.099], [4.245, 7.67, 7.778], [7.83, 5.786, 5.466], [5.062, 8.497, 10.163], [1.404, 4.589, 6.33], [9.136, 9.71, 14.124], [1.742, 8.866, 11.938], [8.938, 6.659, 6.321], [8.978, 0.225, 6.549], [9.863, 1.13, 15.975], [2.813, 1.052, 8.628], [10.298, 6.054, 10.275], [2.52, 2.359, 9.535], [10.424, 1.986, 12.86], [3.904, 5.716, 11.04], [5.891, 8.909, 12.672], [8.029, 9.513, 7.107], [7.59, 6.501, 18.973], [9.426, 1.235, 23.27], [4.178, 9.068, 22.169], [0.679, 7.629, 23.694], [5.927, 1.233, 23.271], [0.779, 2.959, 18.04], [9.426, 6.484, 23.269], [4.173, 9.299, 20.08], [2.428, 7.952, 21.877], [7.676, 9.071, 22.173], [2.427, 6.481, 23.266], [2.575, 4.097, 18.139], [0.674, 5.188, 23.636], [0.677, 3.818, 22.168], [9.327, 5.249, 19.52], [7.672, 5.191, 23.643], [2.638, 0.045, 19.59], [0.736, 9.565, 20.028], [7.678, 2.383, 23.696], [0.813, 6.367, 15.312], [5.927, 2.704, 21.881], [9.389, 8.728, 18.462], [7.678, 7.632, 23.697], [4.176, 7.629, 23.695], [7.676, 3.821, 22.171], [2.37, 5.496, 10.578], [7.642, 8.09, 17.547], [5.926, -0.142, 19.457], [10.08, 1.434, 18.656], [2.427, 2.701, 21.876], [4.175, 2.38, 23.695], [3.932, 7.888, 17.482], [7.672, -0.058, 23.645], [9.415, -0.018, 21.686], [9.018, 3.985, 14.593], [3.544, 5.3, 15.201], [0.679, 2.38, 23.694], [2.422, -0.023, 21.684], [2.558, 5.545, 19.54], [0.837, 6.696, 20.033], [1.24, 8.138, 13.31], [4.135, 2.754, 18.36], [0.838, 3.968, 16.195], [2.293, 6.725, 17.865], [7.581, 1.021, 19.167], [0.678, 9.068, 22.168], [9.426, 7.956, 21.881], [5.922, -0.019, 21.685], [0.674, -0.061, 23.638], [4.177, 3.819, 22.168], [2.424, 5.227, 21.684], [7.54, 9.213, 20.1], [7.669, 4.176, 20.069], [5.927, 6.481, 23.27], [5.921, 5.23, 21.683], [5.972, 5.394, 19.566], [2.308, 1.628, 18.305], [10.143, 6.284, 17.915], [4.177, -0.062, 23.641], [9.205, 3.941, 17.68], [5.928, 7.954, 21.882], [4.322, 3.084, 16.114], [9.415, 5.231, 21.684], [9.57, 5.466, 16.257], [9.242, -0.113, 19.625], [9.427, 2.705, 21.881], [2.427, 1.232, 23.268], [0.778, 7.989, 18.529], [4.177, 5.187, 23.64], [4.324, 6.588, 19.371], [4.229, 4.025, 20.065], [0.537, 3.998, 19.821], [5.354, 1.712, 15.613], [8.029, 9.027, 12.458], [5.248, 6.589, 16.738], [4.115, 0.958, 13.088], [1.885, 4.876, 15.114], [4.409, 1.257, 19.657], [1.432, 8.089, 15.042], [1.286, 4.361, 13.534], [8.172, 9.879, 16.602], [5.537, 4.277, 17.918], [5.778, 8.944, 17.931], [5.026, 4.912, 16.242], [4.921, 2.534, 13.44], [10.215, 3.672, 13.175], [2.412, 1.252, 13.286], [0.282, 8.998, 16.054], [7.05, 2.238, 15.121], [8.199, 1.8, 17.224], [3.025, 8.217, 15.67], [2.43, 9.255, 18.122], [8.29, 6.927, 16.105], [6.854, 4.183, 13.102], [4.695, 0.376, 14.679]]}, "notes_on_the_results": {"known_limit": "Where our DFT code holds a lanthanide's 4f shell in the core, it uses pslibrary's PAW files with an added f projector. That projector was set by agreement with VASP, so a repeat in VASP isn't wholly independent. "}, "run_times": ["melt and quench of 2 cells with the learned potential PET-MAD, 64 runs (167 atoms): 2,056 to 4,812 s each on 4 vCPUs (AMD EPYC, Intel Xeon).", "r²SCAN relaxation in our DFT code, 127 runs (167 atoms): 103 to 2,742 s each on 16 vCPUs (AMD EPYC, Intel Xeon).", "HSE06 single point in our DFT code, 4 runs (167 atoms): 572 to 2,752 s each on 16 vCPUs (AMD EPYC, Intel Xeon)."]}